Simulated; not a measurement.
{"formula": "RbCu2VS4", "space_group": "Ama2", "property": "relaxed structure and ground state", "method": {"name": "r²SCAN0", "program": "dft", "in_general": "The crystal is relaxed with density functional theory in a plane-wave PAW code, using r²SCAN0, a hybrid of r²SCAN with a quarter of exact exchange, with spin. DFT starts from a learned potential's guess (PET-MAD or PET-OMat) where that lies near the starting structure, and from the starting structure too where the guess goes far. A few collinear magnetic orders are tried wherever a moment survives, and the relaxation keeps the starting symmetry unless such an order lowers it. All this is at 0 K, for perfectly ordered crystals, without zero-point energy, spin–orbit coupling, a Hubbard U or long-range dispersion forces. Here r²SCAN relaxes each crystal first and searches its magnetic orders. r²SCAN0 then relaxes it again on a coarser k-mesh, and its energy is corrected to the usual mesh by the change that r²SCAN shows between the two. In HSE06, where we tested it, that leaves an error of about 2 meV per atom in an insulator, and up to 20 in a metal. Where both functionals give a crystal no moments and a gap of over 0.15 eV, and r²SCAN shows that the coarser mesh displaces its structure, that is corrected in the same way.", "caveats": ["Here k is in the reciprocal axes of the conventional cell. r²SCAN0 is meant for wide gaps. In our tests, those that it put under 5 eV were 0.8 eV too wide on average."]}, "values": {"volume_Å3_per_atom": 23.13, "density_g_per_cm3": 3.52, "band_gap_eV": 3.07, "least_direct_gap_eV": 3.16, "magnetic_order": "none"}, "structure": {"cell": {"a": 7.431, "b": 18.388, "c": 5.417}, "sites": [["Rb", "4b", 0.25, 0.182, 0], ["Cu", "4a", 0, 0, 0.2632], ["Cu", "4b", 0.25, 0.3948, 0.2445], ["V", "4b", 0.25, 0.393, 0.745], ["S", "4b", 0.25, 0.2991, 0.5152], ["S", "4b", 0.25, 0.4908, 0.5155], ["S", "8c", 0.0127, 0.3924, 0.9741]], "relaxed_in": "r²SCAN0", "starting_structure": "a measured one from the Crystallography Open Database", "before_relaxation": {"space_group": "Ama2", "cell": {"a": 7.382, "b": 18.187, "c": 5.413}, "sites": [["Rb", "4b", 0.25, 0.1822, 0], ["Cu", "4a", 0, 0, 0.2703], ["Cu", "4b", 0.25, 0.3943, 0.2479], ["V", "4b", 0.25, 0.3911, 0.7486], ["S", "4b", 0.25, 0.296, 0.5118], ["S", "4b", 0.25, 0.4924, 0.5159], ["S", "8c", 0.0076, 0.3908, 0.9807]]}}, "measured": ["Measured at an unlisted temperature: a = 7.382 Å, b = 18.187 Å and c = 5.413 Å (Tillinski et al., Acta Crystallographica C, 2001; COD 2011900). The relaxed volume is 1.9% larger. In the measured cell, the relaxed fractional coordinates put every atom within 0.07 Å of its measured place."], "notes_on_the_results": {"notes": ["Relaxed RbCu₂VS₄: space group Ama2, 16 atoms in the primitive cell, 23.13 Å³ per atom, 3.52 g/cm³", "Neighbours: Rb has 9 S at 3.40 to 3.73 Å [2 more S at 4.25 Å]. Cu1 and Cu2 have 4 S at 2.29 to 2.30 Å and 2 V at 2.71 Å [CuS₄ tetrahedron, angles 100 to 120°]. V has 4 S (1 at 2.13, 2 at 2.16 and 1 at 2.19 Å) and 4 Cu at 2.71 Å [VS₄ tetrahedron]. S1 has 1 V at 2.13 Å, 1 Cu at 2.29 Å (V–S–Cu 76°) and 4 Rb (1 at 3.40, 1 at 3.53 and 2 at 3.73 Å). S2 has 1 V at 2.19 Å, 3 Cu at 2.30 Å and 1 Rb at 3.52 Å. S3 has 1 V at 2.16 Å, 2 Cu at 2.29 Å and 2 Rb at 3.50 and 3.71 Å. The shortest Cu–Cu distance is 3.72 Å.", "Formation energy: −1.057 eV per atom, from bcc Rb (space group Im-3m), fcc Cu (space group Fm-3m), bcc V (space group Im-3m) and orthorhombic S₈ (space group Fddd).", "Magnetism: no moments.", "r²SCAN had relaxed the crystal to 22.95 Å³ per atom.", "Band gap (r²SCAN0): 3.07 eV, indirect, from the zone-boundary point k = (0, 0.5, 0.5) to Γ. The least direct gap is 3.16 eV, at the zone-boundary point k = (0, 0.5, 0.5). On this structure r²SCAN's gap is 1.31 eV, and its least direct gap is 1.43 eV. Here k is in the reciprocal axes of the conventional cell. r²SCAN0 is meant for wide gaps. In our tests, those that it put under 5 eV were 0.8 eV too wide on average."]}, "run_times": {"this_calculation": ["r²SCAN single point, 4 runs (16 atoms): from 18 s (36 k-points) to 53 s (160 k-points) on 4 vCPUs (Intel Xeon), summing to 2.5 min.", "r²SCAN relaxation (16 atoms, 36 k-points, 5 steps): 8 s on 16 vCPUs (AMD EPYC).", "r²SCAN0 relaxation (16 atoms, 36 k-points, 4 steps): 1.7 min on 16 vCPUs (AMD EPYC).", "r²SCAN single point with band energies (16 atoms, 24 k-points, bands at 48 k-points): 15 s on 16 vCPUs (Intel Xeon).", "r²SCAN single point with band energies (16 atoms, 24 k-points, bands at 25 k-points): 26 s on 4 vCPUs (Intel Xeon).", "r²SCAN0 single point with band energies (16 atoms, 48 k-points, bands at 1 k-point): 98 s on 16 vCPUs (Intel Xeon).", "Together these used 71 vCPU-minutes."]}}